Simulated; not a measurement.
{"material": "amorphous Si₅₀Al₂₅Ba₂₅ oxide", "family": "silicate glasses and oxynitrides", "design": {"base": "Si", "second": "Ba", "second_percent": 25, "third": "Al", "third_percent": 25, "fourth": null, "fourth_percent": 0, "nitrogen": 0}, "nominal_atomic_percent": {"Al": 9.52, "Ba": 9.52, "O": 61.9, "Si": 19.05}, "method": "One cell of this glass, which learned potentials quenched from the melt and DFT then relaxed. One cell's values scatter about the glass's. Springs kept the hot anions from pairing. So fast a quench leaves more disorder than a real glass has, and the composition may really crystallise or unmix. VASP then calculated the cells in r²SCAN+rVV10 at one k-point, without spin. A cell counts as relaxed if no force is over 0.15 eV/Å. A learned potential proposes how the ions follow a strain or a field, and directions in which it slides are pinned. That can leave one cell's modulus a fifth too high. The moduli are Voigt's averages, an upper bound. Neighbours are counted within 1.32 times the cation's usual distance to its three nearest anions, and their means are over the cations. The mean bond length averages each kind of bond's median. The formation energy is from the elements' crystals and molecules, whose runs had their own cutoff and k-meshes, with no correction. The electrons' responses are plain r²SCAN's. The spectrum is of independent electrons on a finer mesh, with the empty bands raised by HSE06's shift. Tauc's line is fitted where α is 30,000 to 200,000 per cm, and no gap is given where it ends well below the cells' lowest transitions. The index is at 633 nm, from ε∞ in a finite field, with that spectrum's dispersion.", "check_against_measurements": {"summary": "Against measurements on dense films and bulk glasses of oxides and oxynitrides, this method's mean error, and its root-mean-square error in a change, were: density 1% low and 5% (45 cases); Young's modulus 18% low and 21% (29 cases); index 1% high and 3% (34 cases); dielectric constant κ 3% low and 37% (76 cases); Tauc gap 13% low and 23% (31 cases, and 1 with no value). Over amorphous materials of all sorts, they were 1% high and 2% for 50 bond lengths, and 1% high and 13% for 53 coordination numbers. No formation energy or thermal conductivity was compared.", "properties": {"density": {"bar": "met", "least_change_taken_as_resolved": "12%"}, "Young's modulus": {"bar": "missed, with an error in a change of 21% (23% among films), against a bar of 11% and 64% for predicting no change", "least_change_taken_as_resolved": "26%"}, "refractive index": {"bar": "missed, with an error in a change of 4.1% among films, against a bar of 3.5% and 19% for predicting no change", "least_change_taken_as_resolved": "7%"}, "dielectric constant κ": {"bar": "missed, with an error in a change of 37% (45% among films), against a bar of 15% and 90% for predicting no change", "least_change_taken_as_resolved": "45%"}, "Tauc gap": {"bar": "missed, with an error in a change of 23%, against a bar of 9% and 39% for predicting no change", "least_change_taken_as_resolved": "26%"}, "mean bond length": {"bar": "missed, with an error in a change of 2.7% among films, against a bar of 2% and 22% for predicting no change", "least_change_taken_as_resolved": "4%"}, "mean coordination number": {"bar": "missed, with an error in a change of 13% (15% among films), against a bar of 10% and 69% for predicting no change", "least_change_taken_as_resolved": "17%"}}}, "atoms_in_the_cell": {"Al": 8, "Ba": 10, "O": 60, "Si": 19}, "density_g_per_cm3": 3.503, "youngs_modulus_gpa": 61.758, "mean_coordination": 5.135, "mean_bond_length_angstrom": 2.185, "formation_energy_ev_per_atom": -3.168, "static_dielectric_constant": 7.924, "refractive_index": 1.613, "tauc_gap_ev": 5.986, "bulk_modulus_gpa": 46.802, "shear_modulus_gpa": 24.123, "electronic_dielectric_constant": 2.562, "hse06_gap_between_levels_at_gamma_ev": 5.498, "failures": [], "structure_from_the_learned_potential": {"cubic_cell_side_angstrom": 11.368, "positions_angstrom": {"Al": [[3.113, 8.537, 0.25], [7.228, 6.405, 6.339], [8.324, 10.958, 0.486], [11.002, 6.874, 1.977], [6.91, 11.239, 9.647], [5.392, 8.478, 9.741], [11.175, 4.548, 4.038], [9.924, 0.124, 9.085]], "Ba": [[9.187, 2.903, 7.296], [6.014, 2.873, 0.507], [10.166, 3.063, 0.352], [4.766, 9.788, 6.615], [4.799, 5.131, 8.78], [1.733, 1.35, 9.673], [0.222, 10.8, 5.561], [2.498, 6.611, 4.206], [5.505, 10.504, 2.107], [6.768, 6.607, 1.078]], "O": [[7.665, 8.741, 3.588], [0.216, 3.537, 2.652], [0.077, 10.567, 9.155], [7.745, 5.699, 7.866], [10.36, 1.778, 9.461], [7.259, 3.386, 5.008], [8.589, 10.799, 9.998], [0.048, 2.089, 6.252], [1.01, 10.763, 2.026], [5.828, 5.445, 5.861], [6.784, 11.073, 6.165], [6.841, 1.355, 8.686], [9.28, 0.144, 7.384], [1.434, 8.504, 8.278], [8.971, 9.595, 5.683], [8.016, 0.125, 2.354], [10.499, 0.874, 3.076], [9.531, 4.263, 4.492], [0.948, 3.779, 8.034], [0.811, 8.136, 1.78], [9.301, 7.337, 2.097], [10.845, 5.954, 0.443], [2.673, 2.707, 6.531], [3.086, 7.75, 6.313], [11.292, 5.757, 9.273], [6.691, 8.112, 6.086], [4.54, 5.039, 0.091], [2.253, 0.036, 6.874], [8.619, 6.867, 5.335], [2.315, 6.015, 8.077], [0.964, 4.446, 5.397], [8.805, 0.801, 4.943], [11.224, 8.207, 10.361], [9.071, 6.852, 9.977], [3.746, 0.97, 4.841], [5.78, 3.208, 7.102], [5.907, 9.969, 9.056], [2.356, 4.666, 1.549], [7.368, 4.816, 2.693], [1.341, 2.361, 0.636], [6.506, 7.091, 9.703], [3.132, 9.191, 1.91], [4.863, 8.624, 0.022], [7.949, 9.286, 1.05], [4.651, 2.629, 9.449], [10.076, 0.055, 0.637], [7.514, 4.755, 10.37], [4.999, 1.625, 2.568], [4.037, 7.883, 8.737], [4.498, 1.002, 7.385], [10.071, 9.74, 2.733], [2.13, 9.604, 10.579], [2.624, 6.876, 0.049], [4.639, 3.433, 4.578], [6.72, 0.317, 0.012], [2.61, 2.608, 3.111], [8.507, 2.551, 2.828], [1.66, 9.177, 4.118], [2.195, 4.582, 10.226], [0.146, 6.117, 3.43]], "Si": [[1.639, 3.217, 1.954], [8.165, 3.908, 3.717], [1.327, 5.066, 8.933], [5.829, 3.855, 5.588], [7.76, 6.058, 9.455], [1.117, 3.232, 6.454], [3.216, 1.181, 6.383], [2.961, 5.323, 0.182], [0.871, 9.241, 9.631], [8.336, 11.082, 6.122], [8.784, 8.821, 2.361], [10.623, 6.721, 10.411], [10.799, 11.038, 2.016], [8.029, 8.362, 5.161], [2.706, 7.606, 7.832], [5.455, 2.013, 8.212], [8.876, 1.05, 3.338], [1.619, 9.307, 2.535], [4.039, 2.149, 3.713]]}}, "structure_relaxed_by_dft": {"cubic_cell_side_angstrom": 11.348, "positions_angstrom": {"Al": [[3.12, 8.52, 0.244], [7.221, 6.4, 6.319], [8.323, 10.949, 0.472], [10.982, 6.86, 1.984], [6.902, 11.226, 9.624], [5.387, 8.469, 9.713], [11.145, 4.539, 4.051], [9.911, 0.131, 9.058]], "Ba": [[9.147, 2.893, 7.252], [6.029, 2.869, 0.511], [10.153, 3.057, 0.344], [4.747, 9.769, 6.609], [4.796, 5.125, 8.794], [1.748, 1.352, 9.652], [0.216, 10.762, 5.561], [2.477, 6.575, 4.202], [5.518, 10.489, 2.113], [6.73, 6.615, 1.067]], "O": [[7.638, 8.744, 3.565], [0.2, 3.532, 2.665], [0.078, 10.555, 9.131], [7.746, 5.694, 7.842], [10.332, 1.785, 9.437], [7.234, 3.356, 4.994], [8.579, 10.784, 9.97], [0.044, 2.067, 6.231], [1.028, 10.741, 2.027], [5.826, 5.437, 5.84], [6.757, 11.078, 6.117], [6.84, 1.363, 8.67], [9.253, 0.151, 7.366], [1.43, 8.482, 8.26], [8.947, 9.591, 5.661], [8.016, 0.143, 2.329], [10.495, 0.881, 3.065], [9.502, 4.255, 4.511], [0.945, 3.756, 8.029], [0.81, 8.119, 1.79], [9.284, 7.324, 2.089], [10.841, 5.94, 0.457], [2.667, 2.69, 6.527], [3.088, 7.724, 6.293], [11.274, 5.744, 9.267], [6.661, 8.1, 6.051], [4.535, 5.024, 0.111], [2.244, 0.018, 6.873], [8.61, 6.87, 5.315], [2.317, 5.994, 8.074], [0.961, 4.436, 5.398], [8.791, 0.82, 4.925], [11.208, 8.201, 10.354], [9.057, 6.838, 9.98], [3.746, 0.954, 4.838], [5.759, 3.207, 7.097], [5.897, 9.96, 9.027], [2.341, 4.661, 1.568], [7.334, 4.829, 2.708], [1.338, 2.352, 0.643], [6.499, 7.089, 9.669], [3.146, 9.157, 1.908], [4.871, 8.605, 0.018], [7.948, 9.279, 1.03], [4.636, 2.62, 9.449], [10.078, 0.057, 0.624], [7.485, 4.746, 10.348], [4.997, 1.626, 2.562], [4.032, 7.872, 8.722], [4.49, 0.992, 7.383], [10.057, 9.732, 2.732], [2.139, 9.593, 10.558], [2.62, 6.861, 0.042], [4.614, 3.426, 4.579], [6.709, 0.317, 0.005], [2.588, 2.586, 3.125], [8.504, 2.569, 2.809], [1.676, 9.158, 4.123], [2.191, 4.557, 10.222], [0.125, 6.109, 3.446]], "Si": [[1.624, 3.207, 1.967], [8.142, 3.907, 3.715], [1.325, 5.044, 8.927], [5.812, 3.845, 5.58], [7.752, 6.05, 9.434], [1.11, 3.215, 6.449], [3.208, 1.164, 6.378], [2.951, 5.305, 0.196], [0.874, 9.23, 9.611], [8.313, 11.08, 6.097], [8.772, 8.811, 2.347], [10.611, 6.711, 10.406], [10.798, 11.024, 2.008], [8.007, 8.36, 5.137], [2.703, 7.583, 7.813], [5.443, 2.01, 8.205], [8.874, 1.066, 3.321], [1.635, 9.284, 2.538], [4.028, 2.138, 3.71]]}}, "run_times": ["melt and quench on the learned potential PET-MAD-S 1.6 (with VASP's single points, to correct its pressure), 6 runs (97 to 102 atoms): 4,496 to 7,719 s each on 4 vCPUs (AMD EPYC, Intel Xeon).", "r²SCAN+rVV10 relaxation in VASP, 6 runs (97 to 102 atoms): 441 to 1,443 s each on 16 vCPUs (AMD EPYC, Intel Xeon).", "r²SCAN response to a field in VASP, 4 runs (97 to 102 atoms): 1,110 to 2,226 s each on 16 vCPUs (AMD EPYC, Intel Xeon).", "r²SCAN+rVV10 force constants in VASP, 4 runs (97 to 102 atoms): 794 to 962 s each on 16 vCPUs (AMD EPYC, Intel Xeon).", "r²SCAN+rVV10 elastic constants in VASP, 6 runs (97 to 102 atoms): 718 to 1,782 s each on 16 vCPUs (AMD EPYC, Intel Xeon).", "HSE06 levels in VASP, 4 runs (97 to 102 atoms): 225 to 947 s each on 16 vCPUs (AMD EPYC, Intel Xeon).", "r²SCAN optical spectrum in VASP, 4 runs (97 to 102 atoms): 582 to 999 s each on 16 vCPUs (AMD EPYC).", "r²SCAN response to a field in VASP (again, by damped steps, as the Born charges had missed their sum rule) (97 atoms): 2,444 s on 16 vCPUs (AMD EPYC)."]}